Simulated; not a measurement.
{"formula": "CrSnSe3", "space_group": "P2_1/m", "property": "magnetic moments under pressure", "method": {"name": "r²SCAN+rVV10, from cells of slightly less and more volume with the shape and atoms relaxed, at 0 K", "program": "dft", "known_error": "In our tests of r²SCAN on three strongly magnetic metals, the net moment's fall with pressure was within 12% of the measured one in two of them, but three times too small in YFe₂, and in 29 crystals whose d ln m/d ln V was 1 or more, another meta-GGA found no magnetic order in half, and typically differed by a factor of two in the rest."}, "notes": ["Its molecules, chains or layers are only weakly bound to one another, so the modulus, and any slope per GPa, is rough.", "The values leave out spin–orbit coupling.", "The remaining notes are on the crystal's structure and ground state.", "Without a U, r²SCAN+rVV10 can turn an insulating sulfide or selenide with moments into a metal, as r²SCAN did GaV₄S₈ in our tests, though most such metals had no gap in HSE06 either.", "r²SCAN+rVV10 can give a metal moments that are too large, or that the real one lacks, and can choose the wrong order."], "structure": {"cell": {"a": 6.701, "b": 3.796, "c": 9.208, "beta": 89.25}, "sites": [["Cr", "2e", 0.0767, 0.25, 0.3313], ["Sn", "2e", 0.4257, 0.25, 0.7038], ["Se", "2e", 0.0627, 0.25, 0.8197], ["Se", "2e", 0.3756, 0.25, 0.1579], ["Se", "2e", 0.7732, 0.25, 0.5095]], "relaxed_in": "r²SCAN+rVV10", "starting_structure": "a calculated one from the Alexandria database"}, "values": {"log_moment_slope_with_log_volume": 0.34, "hydrostatic_bulk_modulus_GPa": 34.0}, "ground_state": {"method": "r²SCAN+rVV10", "program": "dft", "energy_above_hull_meV_per_atom": 39, "magnetic_order": "antiferromagnetic"}, "notes_on_the_results": {"notes": ["With 2% less and more volume (steps of 0.02 in ln V), and the shape and atoms relaxed, in the same magnetic order, the pressure changes by +0.76 and −0.60 GPa, which is a bulk modulus of 34.0 GPa. Each 1% of volume changes a by 0.14%, b by 0.17% and c by 0.70%, and the angles too.", "The integral of the spin density's size, which is 0.79 μB per atom, changes by −0.70% when squeezed and by +0.68% when stretched, so d ln m/d ln V is 0.34."]}, "run_times": {"this_property": ["r²SCAN+rVV10 relaxation in a fixed cell, 9 runs (10 atoms, 396 k-points, spin-polarised): from 83 s (4 steps) to 2.2 min (5 steps) on 16 vCPUs (AMD EPYC), summing to 16 min."]}}